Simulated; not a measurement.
{"formula": "CoMn2Te4", "space_group": "C2/m", "property": "electric field gradients and quadrupole couplings", "method": {"name": "r²SCAN", "program": "dft", "known_error": "In our tests on 74 crystals, none a known magnet or with a U, 83 quadrupole couplings lay typically 10% from the measured ones, but small ones can be far off, and in four salts with nearly degenerate d orbitals Fe's Mössbauer splittings were mostly 1.6 to 3 times too large."}, "notes": ["The gradients are for atoms at rest. Vzz is the tensor's principal value of largest size. A coupling is the size of eQVzz/h, for the isotope's tabulated quadrupole moment Q (Stone, IAEA, INDC(NDS)-0833, 2021). A site's number counts its element's sites in the structure's order.", "Spin–orbit coupling is left out, which can move the gradients at and beside Te. In our tests it moved some heavy elements' by next to nothing, and Bi's in Bi₂Se₃ by over half.", "The gradients are those of the magnetic state, whose order, uneven filling of the orbitals or slight distortion can give a site a gradient or an asymmetry that the structure's symmetry forbids. Where it makes a site's atoms differ, the largest is given. An NQR line leaves out the hyperfine field of that order, which would split it.", "The remaining notes are on the crystal's structure and ground state.", "r²SCAN can give a metal moments that are too large, or that the real one lacks, and can choose the wrong order."], "caution": "Some of these results are doubtful; see the notes after them.", "values": {"sites": {"Co": {"Vzz_1e21_V_per_m2": 0.8, "asymmetry": 0.27, "Vzz_axis": "along a", "isotope": "59Co", "quadrupole_coupling_size_MHz": 8.15, "highest_NQR_line_MHz": 1.73}, "Mn": {"Vzz_1e21_V_per_m2": -0.54, "asymmetry": 0.36, "isotope": "55Mn", "quadrupole_coupling_size_MHz": 4.35, "highest_NQR_line_MHz": 1.27}, "Te1": {"Vzz_1e21_V_per_m2": 12.0, "asymmetry": 0.92}, "Te2": {"Vzz_1e21_V_per_m2": -12.9, "asymmetry": 0.07}}}, "structure": {"cell": {"a": 13.463, "b": 4.095, "c": 6.984, "beta": 120.92}, "sites": [["Co", "2a", 0, 0, 0], ["Mn", "4i", 0.2539, 0, 0.2702], ["Te", "4i", 0.1128, 0, 0.4479], ["Te", "4i", 0.3767, 0, 0.0387]], "relaxed_in": "r²SCAN", "starting_structure": "a calculated one from the Alexandria database"}, "ground_state": {"method": "r²SCAN", "program": "dft", "energy_above_hull_meV_per_atom": 85, "magnetic_order": "ferromagnetic"}, "notes_on_the_results": {"notes": ["By Löwdin's projections, Co's d orbitals hold 7.88 electrons, and dxy + dx²−y² − (dxz + dyz)/2 − dz² is +0.01, with z along the axis of Vzz. These counts move charge from anions to cations, so they compare only between sites with like neighbours, and to about 0.03 electron. A positive imbalance makes Vzz more positive, but uneven p orbitals, which aren't counted, often outweigh it.", "At Mn, Te1 and Te2, a coarser mesh of k-points may change the gradient by up to a quarter, or by 0.04 × 10²¹ V/m² where it is small.", "Where the asymmetry is near 1, Vzz's sign and axis say little."]}, "run_times": {"this_property": ["r²SCAN single point with electric field gradients, 2 runs (7 atoms, spin-polarised): 65 s (1,152 k-points) and 2.1 min (2,400 k-points) on 16 vCPUs (AMD EPYC).", "r²SCAN single point (7 atoms, 560 k-points, spin-polarised): 46 s on 16 vCPUs (AMD EPYC).", "Together these used 64 vCPU-minutes."]}}